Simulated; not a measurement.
{"subject": "Diffusion of one Mo adatom on one layer of pseudomorphic Nb on Mo(110)", "series": ["Adatoms on one layer of pseudomorphic Nb on Mo(110), in which the adatom changes", "Mo adatoms on Mo(110), with a pseudomorphic cap beneath them, in which the cap changes"], "substrate": "The cell has Mo₄₈Nb₁₆ and one adatom, in 10.89 × 10.89 Å at 109°, and is 22.2 Å high. It was cut from the bcc crystal (a = 3.143 Å in r²SCAN+rVV10), with close-packed rows along x, and its lowest 32 atoms are held. The added element's arrangement is a chosen model, begun on the sites that continue the metal's own stacking, and wasn't compared with others, such as mixed, clustered or misfitted ones. The clean slab was relaxed in each semilocal method, also from one random shake, which found nothing lower by over 0.02 eV. No other reconstruction was tried, whatever the real face does.", "method": {"r²SCAN+rVV10": "Plane-wave PAW in the DFT code, with a cutoff of 450 eV (the middle of a smooth one), 3 × 3 k-points centred on Γ, Gaussian smearing of 0.15 eV extrapolated to zero, and a dipole correction. Spin is collinear, with a free moment. Each site and saddle is converged to 0.03 eV/Å on DFT's own forces, and each saddle's DFT curvature along its path is negative or nearly zero, unless a doubt says otherwise. Forces had an SCF tolerance of 1e-6 eV an atom, which is looser than the default. Each energy had the default, and the program's search for lower electronic states.", "PBEsol": "Converged in the same way at its own lattice constant (-0.4%), with a cutoff of 420 eV. Its points began at r²SCAN+rVV10's, and it had no search of its own for other sites or paths.", "RPBE": "Converged in the same way at its own lattice constant (+1.0%), with a cutoff of 420 eV. Its points began at r²SCAN+rVV10's, and it had no search of its own for other sites or paths.", "search": "The learned potential PET-MAD-S v1.6.0 and then PET-OMAD-S v1.0.0, corrected to this case's 15 r²SCAN+rVV10 points, proposed the structures. From 6 unlike places it found 1 site and traced 2 paths between sites, and 2 exchanges with one surface atom, of which DFT followed the lowest if it came within about 0.6 eV of the hops. Every energy here is DFT's, but which sites a saddle joins, and the stability of each point in other directions, rest on that corrected potential. An exchange that DFT didn't follow can still end far below the adatom's lowest site.", "left_out": "The energies have no zero-point or thermal part, and no spin–orbit coupling. The cell is neutral, and the surface has no defects but those named."}, "known_errors": ["No measurement on a strained, capped, alloyed or partly covered metal was compared. Against 87 measured barriers on flat faces, mostly of metals, r²SCAN+rVV10's median error is 26% (0.08 eV), more often too high than too low, which misses our mark of 20%. Between cases that share an adatom or a substrate and differ by over 0.1 eV, it has the right order in 169 of 186 pairs, with a mean error of 47% of the mean difference. The measurements have errors too, and those of different laboratories sometimes differ severalfold. On the 67 that all three have, the median errors are 25% in r²SCAN+rVV10, 26% in PBEsol and 19% in RPBE.", "Against 26 measured adsorption energies of metal atoms, nearly all on metals, r²SCAN+rVV10's median error is 26% (0.53 eV; always guessing the measured median gives 15%), and it binds too strongly in 21. That misses our mark of 10%.", "A harder search from other starts, begun on another potential, was made for 24 random cases of this sort. It changed none of 31 barriers by over 0.03 eV, and 2 more had a value in only one of the searches. Rearranged structures are only met by chance, and it met one over 0.1 eV below the usual search's lowest in 1 of those cases. In one its lowest site was 1.6 eV (20%) higher.", "In 15 random cases on flat metals, two more layers with a finer k-mesh and more vacuum changed barriers by a mean of 0.01 eV (2% of their mean size) and at most 0.03 eV, and adsorption energies by a mean of 0.04 eV (1% or less of their mean size) and at most 0.14 eV. In 1 case the larger cell gave no barrier. In one more the two cells' lowest sites were unlike structures, 2.8 eV apart.", "In 11 random cases on flat metals, a wider cell changed barriers by a mean of 0.01 eV (3% of their mean size) and at most 0.07 eV, and adsorption energies by a mean of 0.04 eV (1% of their mean size) and at most 0.11 eV. In one more the two cells' lowest sites were unlike structures, 1.1 eV apart."], "meanings": "An adsorption energy is from the clean slab and the free atom, and is negative where the atom binds. A barrier for hopping is the highest saddle on the lowest route that was found from the adatom's lowest site to a copy of it, less that site's energy. A structure counts as rearranged, and not as a site, if an atom of the slab has left its place, or if the adatom lies over 2 Å below where it would touch the slab from above (by covalent radii).", "energies_eV": {"barrier for hopping, in the easiest direction": {"r²SCAN+rVV10": 0.301, "PBEsol": 0.343, "RPBE": 0.319}, "adsorption energy": {"r²SCAN+rVV10": -3.869, "PBEsol": -4.931, "RPBE": -3.844}}, "agreement_between_methods": ["The barrier for hopping spans 0.042 eV among these 3 methods, or 13% of their mean size.", "The adsorption energy spans 1.087 eV among these 3 methods, or 26% of their mean size.", "They agree on the sign of each energy that more than one of them gives."], "rates_per_second": {"about": "At 25, 100, 250 and 400 °C, for crossing one copy of that saddle from the site that its barrier counts from, by transition-state theory with no tunnelling or recrossing. Every method takes r²SCAN+rVV10's prefactors, which treat the adatom alone, on a held slab, as a quantum harmonic oscillator. The prefactors haven't been checked against measurements, and an error of 0.1 eV in a barrier changes a rate 49-fold at 25 °C and 5.6-fold at 400 °C.", "hopping, in the easiest direction": {"prefactor": "2.0e12, 2.0e12, 2.0e12, 2.0e12 (from vibrations of 1.4, 3.6 and 6.2 THz at the site, and 3.2 and 5.1 THz across the saddle)", "r²SCAN+rVV10": "1.6e7, 1.7e8, 2.5e9, 1.1e10", "PBEsol": "3.2e6, 4.6e7, 9.7e8, 5.3e9", "RPBE": "8.0e6, 9.7e7, 1.7e9, 8.0e9", "fastest_over_slowest": "5.1, 3.7, 2.5, 2.1"}}, "routes_in_r²SCAN+rVV10": {"barrier for hopping, in the easiest direction": "Routes of this height span the whole plane. On the corrected potential one of them has 1 move, of 2.7 Å, and advances by (-0.9, 2.6) Å."}, "sites_and_saddles_in_r²SCAN+rVV10": {"lowest site": {"place": "a long bridge (the lattice's own site)", "nearest_neighbours_A": "2 Nb at 2.46, 2 Nb at 2.82", "height_over_the_clean_slab's_outermost_atom_A": 1.83, "most_displaced_atom_of_the_slab": "Nb, by 0.10 Å", "adatom's_Bader_charge_e": -0.45, "adatom's_Hirshfeld_moment_muB": 0.0, "change_in_the_work_function_eV": -0.29, "atoms_around_the_adatom_A": "Mo 0.00 0.00 0.00; Nb 0.92 1.29 -1.88; Nb -0.92 -1.30 -1.88; Nb 1.82 -1.29 -1.73; Nb -1.82 1.29 -1.73; Mo 0.00 0.00 -4.13"}, "saddle of the hop": {"energy_over_the_lowest_site_eV": 0.301, "place": "a short bridge", "nearest_neighbours_A": "2 Nb at 2.43", "height_over_the_clean_slab's_outermost_atom_A": 1.91, "most_displaced_atom_of_the_slab": "Nb, by 0.10 Å", "adatom's_Bader_charge_e": -0.41, "adatom's_Hirshfeld_moment_muB": 1.04, "cell's_moment_muB": 0.68, "change_in_the_work_function_eV": -0.32, "adatom's_rough_share_of_the_motion_along_the_path": 0.96, "atoms_around_the_adatom_A": "Mo 0.00 0.00 0.00; Nb 1.44 0.01 -1.96; Nb -1.44 -0.01 -1.96; Nb 0.41 2.51 -1.84; Nb -0.41 -2.51 -1.84; Nb -2.31 2.58 -1.87; Nb 2.31 -2.58 -1.87"}}, "clean_surface": {"work_function_eV": {"r²SCAN+rVV10": 4.74, "PBEsol": 4.67, "RPBE": 4.41}, "top_layer's_d_band_centre_from_the_Fermi_level_eV": {"r²SCAN+rVV10": {"Nb": 0.77}}}, "free_atom": {"moment_muB": {"r²SCAN+rVV10": 6.0, "PBEsol": 6.0, "RPBE": 6.0}}, "run_times": ["r²SCAN+rVV10 relaxation of a bulk metal in the DFT code (1 atoms): 9 s on 8 vCPUs (AMD EPYC).", "r²SCAN+rVV10 relaxation of a clean slab (64 atoms): 423 s on 16 vCPUs (AMD EPYC).", "search for sites and paths on the learned potential PET-MAD-S v1.6.0 (65 atoms): 147 s on 8 vCPUs (AMD EPYC).", "r²SCAN+rVV10 single points that steer the search in the DFT code, 3 runs (65 atoms): 90 to 268 s each on 16 vCPUs (AMD EPYC).", "search for sites and paths on the learned potential PET-OMAD-S v1.0.0, corrected to the DFT points so far, 2 runs (65 atoms): 103 to 355 s each on 8 vCPUs (AMD EPYC, Intel Xeon).", "r²SCAN+rVV10 points that settle a minimum, and its search for lower states, in the DFT code (65 atoms): 789 s on 16 vCPUs (AMD EPYC).", "r²SCAN+rVV10 points that settle a saddle, and its search for lower states, in the DFT code (65 atoms): 2,712 s on 16 vCPUs (AMD EPYC).", "r²SCAN+rVV10 single point of a clean slab, with the search for lower states, in the DFT code (64 atoms): 377 s on 16 vCPUs (AMD EPYC).", "r²SCAN+rVV10 states of a free atom in the DFT code (1 atoms): 25 s on 8 vCPUs (AMD EPYC).", "r²SCAN+rVV10 single points for the adatom's vibrations in the DFT code, 2 runs (65 atoms): 170 to 503 s each on 16 vCPUs (AMD EPYC).", "PBEsol relaxation of a bulk metal in the DFT code (1 atoms): 7 s on 8 vCPUs (AMD EPYC).", "PBEsol relaxation of a clean slab, 2 runs (64 atoms): 21 to 191 s each on 16 vCPUs (AMD EPYC).", "PBEsol single point of a clean slab, with the search for lower states, in the DFT code (64 atoms): 181 s on 16 vCPUs (AMD EPYC).", "PBEsol states of a free atom in the DFT code (1 atoms): 10 s on 8 vCPUs (AMD EPYC).", "PBEsol points that settle a minimum, and its search for lower states, in the DFT code (65 atoms): 247 s on 16 vCPUs (AMD EPYC).", "PBEsol points that settle a saddle, and its search for lower states, in the DFT code (65 atoms): 390 s on 16 vCPUs (AMD EPYC).", "RPBE relaxation of a bulk metal in the DFT code (1 atoms): 7 s on 8 vCPUs (AMD EPYC).", "RPBE relaxation of a clean slab, 2 runs (64 atoms): 19 to 207 s each on 16 vCPUs (AMD EPYC).", "RPBE single point of a clean slab, with the search for lower states, in the DFT code (64 atoms): 203 s on 16 vCPUs (AMD EPYC).", "RPBE states of a free atom in the DFT code (1 atoms): 9 s on 8 vCPUs (AMD EPYC).", "RPBE points that settle a minimum, and its search for lower states, in the DFT code (65 atoms): 252 s on 16 vCPUs (AMD EPYC).", "RPBE points that settle a saddle, and its search for lower states, in the DFT code (65 atoms): 488 s on 16 vCPUs (AMD EPYC)."]}